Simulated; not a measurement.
{"fragment": "N", "formula": "N", "face": "ScSi(010)", "about": "Part of a network of reactions for the thermal atomic layer deposition of ScSi on itself. The slab was cut from the crystal at rev-vdW-DF2's lattice (a = 3.975, b = 9.870, c = 3.658 Å), and is 7.6 Å thick, with its lowest 50% of atoms held and Sc and Si outermost. In rev-vdW-DF2 it had the lowest surface energy of 26 endings of 9 low-index faces that aren't polar, each in its smallest cell, at chemical potentials midway between those of the film's equilibria with its two neighbouring solids. In rev-vdW-DF2's tests of this slab with Cl, CO and an adatom, a finer k-mesh than the energies' moved an energy of adsorption by up to 0.01 eV (0.6%), a wider cell (where the site was the same) by 0.007 eV (0.3%), and more held layers by 0.02 eV (1.1%), where the percentages are of those energies' mean size. Its low work function can bring the program's warning of density in the vacuum, but 7.5 Å more vacuum moved the energies of HN(CH₃)₂, CH₃ and Br by at most 0.001 eV (0.1% of their binding).", "method": "Plane-wave PAW DFT. rev-vdW-DF2 made the structures and vibrations, from starts that learned potentials proposed, and r²SCAN+rVV10, optB88-vdW and RPBE are single points on those structures. optB88-vdW is close kin to rev-vdW-DF2, so their agreement shows little, and RPBE has no dispersion, so it binds large fragments too weakly. A star marks what is adsorbed. Each fragment is alone in its cell on a clean face, where a film that grows is crowded and rough. Energies are electronic, with no zero-point energy unless they say so. The slab is Sc32Si32, with its lowest 32 atoms held, in a cell of 1.16 nm² by 22.5 Å, with a dipole correction. Its k-mesh is 2×2 shifted for structures and 3×3 for energies, which are extrapolated from a Gaussian smearing of 0.2 eV. Each energy had a search for lower electronic states. rev-vdW-DF2's also tested for a magnet, and the other methods have spin only where it found one. Free molecules and solids were relaxed in rev-vdW-DF2 too, in cells and meshes of their own, and each method has one cutoff for them and the slab. Atoms count as bonded within 1.22 times the sum of their covalent radii plus 0.1 Å, and hollows of different stacking aren't told apart. Wavenumbers are with the slab held still, so by the reduced mass the stretch of a bond to one of its atoms is too low, by up to about half where that atom is much the lighter.", "search": "The learned potential PET-MAD relaxed 32 starts, which were made by docking it at random sites. Another learned potential relaxed 48 more starts. DFT relaxed 4 of the proposed structures. Its state came from none of those searches' starts, but from a second search or a saddle's descent.", "known_errors": ["Against 9 binding energies of H, O and small molecules on Ru, Rh and Ir, derived from measurements, the mean absolute error was 0.33 eV (29% of the mean size) in rev-vdW-DF2, 0.49 (43%) in r²SCAN+rVV10, 0.33 (29%) in optB88-vdW and 0.29 (25%) in RPBE. In rev-vdW-DF2, all of them were too strong. RPBE's error is mostly that of NH₃ and two alkanes, which it binds too weakly or not at all. In rev-vdW-DF2, 7 differences between them of over 0.2 eV (0.61 on average) were 25% off, and 100% had the right sign. So rev-vdW-DF2 missed our pass mark (0.2 eV and 25%, with differences under 50% off and 85% right in sign). Trends between faces are barely tested. No measured case had a halogen, a precursor or a large ligand, or was on Mo or a compound.", "A random 75 early fragments were searched again, about three times as hard and from another seed. In rev-vdW-DF2 that found a state over 0.1 eV lower (3% of a mean formation energy) in 6 of them, by at most 0.8 eV. The larger ones among them had had about 50 to 65 starts on PET-MAD, where later ones have 112."], "formation_energy_eV": {"reaction": "NH3(g) → N* + 1.5 H2(g)", "rev-vdW-DF2": -0.11, "r²SCAN+rVV10": 0.03, "optB88-vdW": -0.23, "RPBE": 0.3, "range": "0.53 eV, 316% of their mean size (0.26 eV without RPBE)", "signs": "differ, but only by RPBE's"}, "in_rev-vdW-DF2": {"bonded": "N to 2 Sc and 2 Si", "bonds_to_the_slab_Å": {"N1–Si(s)": [1.95, 1.95], "N1–Sc(s)": [2.1, 2.1]}, "bader_charge_e": -1.91, "work_function_eV": {"clean": 2.93, "with_it": 3.11}, "d_band_centre_of_the_bonded_atoms_when_clean_eV": 1.38, "largest_move_of_a_slab_atom_Å": 0.2, "wavenumbers_cm-1": "371 389 482", "poses_and_their_eV_above_it_on_the_structures_mesh": [["N to 2 Sc and 2 Si", 0.0], ["N to 2 Sc and 1 Si", 0.08], ["N to 2 Sc and 1 Si", 0.12]], "structure_Å": "N1 0.00 0.00 0.67; Si(s) 1.16 1.26 -0.26; Si(s) -1.16 -1.26 -0.26; Sc(s) -1.49 1.37 0.11; Sc(s) 1.49 -1.37 0.11"}, "run_times": ["a search for a fragment's poses with the learned potential PET-MAD (65 atoms): 53 s on 16 vCPUs (AMD EPYC).", "relaxations with a learned potential, and not DFT (65 atoms): 3 s on one shared H100.", "rev-vdW-DF2 relaxation of a slab, 5 runs (64 to 65 atoms): 39 to 114 s each on 16 vCPUs (AMD EPYC, Intel Xeon).", "rev-vdW-DF2 single point on a slab, with a search for lower electronic states, 4 runs (64 to 65 atoms): 38 to 309 s each on 16 vCPUs (AMD EPYC, Intel Xeon).", "r²SCAN+rVV10 single point on a slab, with a search for lower electronic states, 2 runs (64 to 65 atoms): 90 to 267 s each on 16 vCPUs (AMD EPYC, Intel Xeon).", "optB88-vdW single point on a slab, with a search for lower electronic states, 2 runs (64 to 65 atoms): 35 to 47 s each on 16 vCPUs (AMD EPYC).", "RPBE single point on a slab, with a search for lower electronic states, 2 runs (64 to 65 atoms): 42 to 60 s each on 16 vCPUs (Intel Xeon).", "rev-vdW-DF2 force constants of an adsorbate by finite differences in the DFT code (65 atoms): 143 s on 16 vCPUs (Intel Xeon)."]}